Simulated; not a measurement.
{"material": "Pm-3m FeRh(100) on I4/mmm MoSi₂(001)", "family": "joints between two conductors", "design": {"substrate": "MoSi2", "film": "FeRh", "fit": 1}, "method": "One abrupt interface between two stoichiometric slabs in vacuum, at 0 K, with the film strained to the substrate. Indices are on the axes of each space group's standard setting. Each crystal was relaxed beforehand in r²SCAN+rVV10 in VASP. The learned potential PET-MAD ranked its faces and endings, and with D3 chose the arrangement, and but for magnetic metals and some other magnets set the film's thinning and inner displacements and each slab's far face, which DFT holds as they are. r²SCAN+rVV10 in our DFT code (PAW, 480 eV, dipole correction) relaxed up to 6 Å on each side of the interface, and the same atoms of each slab alone, for up to three pairs of endings. The values are those of the pair with the highest work of separation less the cost of its two cuts, which is the potential's less what the bare slabs gain in DFT.", "check_against_measurements": {"summary": "The works were compared with published values for 30 pairs. The 6 pairs of solid elements, whose values rest on estimated surface energies, were 0.27 J/m² off (root mean square), but the 24 of a metal on a carbide, nitride or boride, mostly measured as liquid drops and then raised by 28% (the median by which the solid metals' calculated surface energies exceed their liquids' measured surface tensions), were 1.3 J/m² too high on average, and their differences hardly beat predicting none (1.15 against 1.26 J/m²). The work functions of 41 faces, nearly all of elements, were 0.31 eV off, and 0.11 eV too low on average. Works between other compounds, and the distance, are unchecked. About a fifth of the library was added after this comparison: most of its magnets, ordered alloys and semimetals, every crystal of over 24 atoms, and those with Pr, Nd or a noble gas.", "properties": {"work of separation": {"bar": "missed, with an error in a change of 1.18 J/m², against a bar of 0.45 and 1.44 for predicting no change", "least_change_taken_as_resolved": "1.45 J/m²"}, "contact potential": {"bar": "missed, with an error in a change of 0.41 eV, against a bar of 0.30 and 0.82 for predicting no change", "least_change_taken_as_resolved": "0.45 eV"}}}, "warnings": ["r²SCAN often makes a magnetic metal's moments too large, as it may FeRh's.", "Nothing tests how far the two crystals would react in time, or whether this interface could be grown. Other faces, endings or oxygen contents can give very different values."], "substrate": {"formula": "MoSi2", "space_group": "I4/mmm", "lattice_lengths_A": [3.198, 3.198, 7.817], "face": "(001)", "cells_in_the_ending": 1, "outer_planes_before_relaxing": "Si, Mo at 1.3 Å, Si at 2.6 Å", "on_the_relaxed_bare_face": "each element's outermost atom lies at a depth of 0.0 Å for Si and 1.2 Å for Mo", "bare_work_function_eV": 4.59}, "film": {"formula": "FeRh", "space_group": "Pm-3m", "lattice_lengths_A": [2.984, 2.984, 2.984], "face": "(100)", "cells_in_the_ending": 1, "outer_planes_before_relaxing": "Rh, Fe at 1.5 Å, Rh at 3.0 Å", "on_the_relaxed_bare_face": "each element's outermost atom lies at a depth of 0.0 Å for Rh and 1.4 Å for Fe", "note": "The lattice lengths are the unstrained crystal's, and the bare levels the strained film's.", "bare_work_function_eV": 4.34}, "fit": "5 cells of FeRh(100) on 4 of MoSi₂(001), with [02-1] along [100], in 40.9 Å² and 76 atoms; the film is strained by −4.2% and −4.2% in the plane and +4.6% along its normal", "values": {"work_of_separation_J_per_m2": 4.9, "shortest_distance_across_A": 2.22, "contact_potential_eV": -0.26}, "standard_errors": {}, "definitions": {"work_of_separation_J_per_m2": "The energy to part the interface into two relaxed slabs, with the film still strained.", "shortest_distance_across_A": "The shortest distance between an atom of the substrate and one of the film.", "contact_potential_eV": "The film's work function less the substrate's, on the bare faces that join."}, "search": ["the learned potential PET-MAD, with D3's dispersion, relaxed 32 placings of 2 pairs of endings, and has a work of separation of 4.37 J/m² for this one", "MoSi₂ ends, before relaxing and in one cell of its face, in Si, Mo at 1.3 Å, Si at 2.6 Å", "FeRh ends, before relaxing and in one cell of its face, in Rh, Fe at 1.5 Å, Rh at 3.0 Å", "the potential has no spin, and was given V in place of Fe", "in the search, magnetic FeRh kept its bulk's structure throughout"], "other_endings": ["in the same DFT with FeRh ending in Fe, Rh at 1.5 Å, Fe at 3.0 Å, which ranks 0.96 J/m² behind: contact potential −0.78 eV and work of separation 4.10 J/m², with a bare work function of 3.81 eV for FeRh and Fe–Si nearest across (its joined cell's furthest atom, of Si, moved 0.48 Å)"], "bonding": "shortest distance across 2.22 Å (Rh–Si, the film's atom first); contacts within 1.17 times their covalent radii and 0.7 Å of both atoms' shortest: Rh–Si 34.2 per nm² at 2.22–2.68 Å, Rh–Mo 2.4 per nm² at 2.96 Å", "magnetism": ["bulk FeRh is ferromagnetic, with 3.4 µB on Fe and 1.1 µB on Rh and 4.4 µB for each formula unit, which came lowest from 4 collinear starts in VASP's r²SCAN before it was relaxed, by 55 meV for each magnetic atom; longer and non-collinear orders weren't tried, and the real crystal's may differ", "in our DFT code's spheres, which differ from VASP's, its magnetic atoms nearest the interface have 3.3 to 3.4 µB on Fe, against 3.4 µB on Fe at the bare face; inside the slab they have 3.4 µB on Fe", "with spins started as in the bulk, the joined cell has 84.0 µB, and its parts 87.8"], "moments_of_the_structures_atoms_bohr_magnetons": [-0.0, 0.0, -0.0, -0.0, 0.01, -0.0, -0.0, 0.09, -0.0, -0.0, 0.0, 0.0, -0.0, 0.01, -0.0, -0.0, 0.03, -0.0, -0.0, 0.0, -0.0, -0.0, 0.01, -0.0, -0.01, 0.26, -0.01, -0.0, 0.0, -0.0, -0.0, 0.02, -0.0, -0.0, 0.11, -0.01, 3.33, 1.0, 3.38, 1.06, 3.38, 1.02, 3.36, 0.4, 3.34, 1.0, 3.38, 1.07, 3.38, 0.98, 3.32, 0.33, 3.33, 1.0, 3.38, 1.06, 3.38, 1.0, 3.36, 0.49, 3.37, 1.0, 3.38, 1.05, 3.38, 1.01, 3.33, 0.55, 3.35, 0.96, 3.38, 1.05, 3.38, 1.01, 3.39, 0.53], "structure": {"cell_A": [[6.396, 0.0, 0.0], [0.0, 6.396, 0.0], [0.0, 0.0, 36.0]], "symbols": "Si Mo Si Si Mo Si Si Mo Si Si Mo Si Si Mo Si Si Mo Si Si Mo Si Si Mo Si Si Mo Si Si Mo Si Si Mo Si Si Mo Si Fe Rh Fe Rh Fe Rh Fe Rh Fe Rh Fe Rh Fe Rh Fe Rh Fe Rh Fe Rh Fe Rh Fe Rh Fe Rh Fe Rh Fe Rh Fe Rh Fe Rh Fe Rh Fe Rh Fe Rh", "substrate_atoms": 36, "positions_from_the_learned_potential_A": [[1.6, 1.6, 6.54], [6.4, 6.39, 7.78], [1.6, 1.6, 9.04], [3.2, 3.2, 10.34], [1.6, 1.6, 11.61], [0.0, 0.01, 12.91], [1.62, 1.56, 14.24], [6.38, 0.01, 15.46], [1.58, 1.93, 16.85], [1.6, 4.79, 6.54], [6.4, 3.2, 7.78], [1.6, 4.8, 9.04], [3.2, 0.0, 10.34], [1.6, 4.8, 11.61], [0.0, 3.19, 12.89], [1.64, 4.81, 14.18], [0.01, 3.19, 15.37], [1.37, 4.83, 16.64], [4.8, 1.6, 6.54], [3.2, 6.39, 7.78], [4.8, 1.6, 9.04], [6.4, 3.2, 10.34], [4.8, 1.6, 11.61], [3.2, 0.01, 12.92], [4.76, 1.59, 14.22], [3.21, 0.0, 15.53], [5.05, 1.61, 16.78], [4.8, 4.79, 6.54], [3.2, 3.2, 7.78], [4.8, 4.8, 9.04], [6.4, 0.0, 10.34], [4.8, 4.8, 11.61], [3.2, 3.19, 12.91], [4.78, 4.84, 14.18], [3.19, 3.2, 15.47], [4.85, 4.55, 16.64], [0.44, 4.99, 29.46], [6.2, 3.07, 27.9], [0.44, 4.99, 26.34], [6.2, 3.07, 24.78], [0.44, 4.99, 23.22], [6.2, 3.07, 21.66], [0.44, 4.99, 20.1], [6.2, 3.07, 18.54], [1.72, 2.43, 29.46], [1.08, 0.51, 27.9], [1.72, 2.43, 26.34], [1.08, 0.51, 24.78], [1.72, 2.43, 23.22], [1.08, 0.51, 21.66], [1.72, 2.43, 20.1], [1.08, 0.51, 18.54], [4.28, 3.71, 29.46], [3.64, 1.79, 27.9], [4.28, 3.71, 26.34], [3.64, 1.79, 24.78], [4.28, 3.71, 23.22], [3.64, 1.79, 21.66], [4.28, 3.71, 20.1], [3.64, 1.79, 18.54], [5.56, 1.15, 29.46], [4.92, 5.63, 27.9], [5.56, 1.15, 26.34], [4.92, 5.63, 24.78], [5.56, 1.15, 23.22], [4.92, 5.63, 21.66], [5.56, 1.15, 20.1], [4.92, 5.63, 18.54], [3.0, 6.27, 29.46], [2.36, 4.35, 27.9], [3.0, 6.27, 26.34], [2.36, 4.35, 24.78], [3.0, 6.27, 23.22], [2.36, 4.35, 21.66], [3.0, 6.27, 20.1], [2.36, 4.35, 18.54]], "relaxed_positions_A": [[1.6, 1.6, 6.54], [6.4, 6.39, 7.78], [1.6, 1.6, 9.04], [3.2, 3.2, 10.34], [1.6, 1.6, 11.61], [-0.0, 0.01, 12.92], [1.61, 1.55, 14.31], [6.37, -0.04, 15.46], [1.8, 2.3, 17.12], [1.6, 4.79, 6.54], [6.4, 3.2, 7.78], [1.6, 4.8, 9.04], [3.2, 0.0, 10.34], [1.6, 4.8, 11.61], [-0.0, 3.19, 12.91], [1.65, 4.8, 14.24], [0.01, 3.2, 15.43], [1.35, 4.85, 16.76], [4.8, 1.6, 6.54], [3.2, 6.39, 7.78], [4.8, 1.6, 9.04], [6.4, 3.2, 10.34], [4.8, 1.6, 11.61], [3.2, 0.01, 12.95], [4.75, 1.59, 14.31], [3.2, -0.01, 15.62], [5.64, 1.45, 17.17], [4.8, 4.79, 6.54], [3.2, 3.2, 7.78], [4.8, 4.8, 9.04], [6.4, 0.0, 10.34], [4.8, 4.8, 11.61], [3.2, 3.19, 12.92], [4.8, 4.84, 14.26], [3.21, 3.25, 15.47], [4.79, 4.45, 16.87], [0.71, 5.15, 29.53], [6.47, 3.23, 27.97], [0.71, 5.15, 26.41], [6.47, 3.23, 24.85], [0.7, 5.16, 23.25], [6.48, 3.24, 21.73], [0.74, 5.17, 20.09], [6.44, 3.33, 18.39], [1.99, 2.59, 29.53], [1.35, 0.67, 27.97], [1.99, 2.59, 26.41], [1.35, 0.67, 24.85], [2.02, 2.61, 23.26], [1.36, 0.68, 21.74], [1.91, 2.52, 20.06], [1.32, 0.42, 18.18], [4.55, 3.87, 29.53], [3.91, 1.95, 27.97], [4.55, 3.87, 26.41], [3.91, 1.95, 24.85], [4.54, 3.89, 23.24], [3.91, 1.95, 21.67], [4.57, 3.82, 20.1], [3.82, 1.95, 18.38], [5.83, 1.31, 29.53], [5.19, 5.79, 27.97], [5.83, 1.31, 26.41], [5.19, 5.79, 24.85], [5.81, 1.3, 23.25], [5.19, 5.81, 21.6], [5.91, 1.38, 20.07], [5.19, 5.88, 18.54], [3.27, 6.43, 29.53], [2.63, 4.51, 27.97], [3.27, 6.43, 26.41], [2.63, 4.51, 24.85], [3.29, 6.41, 23.24], [2.64, 4.52, 21.63], [3.21, 6.47, 20.02], [2.76, 4.42, 18.46]], "largest_force_eV_per_A": 0.079}, "notes_on_the_results": {"warnings": ["Real FeRh is ferromagnetic only above about 370 K, and an antiferromagnet below that (Barton et al., Sci. Rep. 7, 44397)."]}, "run_times": ["structure search with the learned potential PET-MAD and D3 (76 atoms): 99 s on 16 vCPUs (AMD EPYC).", "r²SCAN+rVV10 relaxation of a slab in our DFT code, 7 runs (36 to 76 atoms): 41 to 3,782 s each on 16 vCPUs (AMD EPYC, Intel Xeon).", "r²SCAN+rVV10 single point of a slab in our DFT code, 2 runs (76 atoms): 228 to 358 s each on 60 vCPUs (AMD EPYC, Intel Xeon).", "r²SCAN+rVV10 single point of a slab in our DFT code, 3 runs (36 to 40 atoms): 25 to 340 s each on 16 vCPUs (AMD EPYC)."]}